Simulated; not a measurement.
{"formula": "AgCN", "space_group": "R3m", "property": "second-order optical susceptibility", "method": {"name": "r²SCAN perturbation theory to third order, for the electrons at low frequency with the ions held, on the structure from r²SCAN+rVV10", "program": "The DFT code, with our own scripts for the figures over directions", "known_error": "In our tests on 17 crystals with gaps over 1.5 eV in r²SCAN, a main entry was typically 15% from the one measured with infrared light and at worst 3 times it, in NaNO₂, and small entries were far rougher."}, "notes": ["The response has local fields but no excitons, and keeps r²SCAN's own gap, which is about 3.3 eV on its k-mesh, though a mesh can miss the band edges.", "d is half of χ⁽²⁾, in Voigt's notation with x along a and z along c. Symmetry, and Kleinman's at low frequency, gives the entries that aren't listed, and all change sign in the inverted crystal.", "A powder's d is Kurtz and Perry's root mean square over orientations, which ignores phase matching. The largest d is a size, without its sign.", "Miller's ratio is the powder's d over the cube of the mean linear susceptibility.", "The CN groups are held in one orientation here. In a real crystal such groups often turn or are disordered, which can average their share of the effect away.", "The remaining notes are on the crystal's structure and ground state.", "The gap in r²SCAN+rVV10 is typically 20 to 30% too narrow, by our tests."], "caution": "The crystal's structure or ground state is in some doubt; see the notes after the results.", "structure": {"cell": {"a": 5.757, "c": 5.248}, "sites": [["Ag", "3a", 0, 0, 0], ["C", "3a", 0, 0, 0.3851], ["N", "3a", 0, 0, 0.6063]], "relaxed_in": "r²SCAN+rVV10", "starting_structure": "a calculated one from the Materials Project"}, "values": {"powder_d_pm_per_V": 1.08, "largest_d_with_pump_and_harmonic_polarised_alike_pm_per_V": 1.46, "light_polarised_for_that_d": "at θ = 53° from z and φ = 30° from x", "d_pm_per_V": {"d33": 0.95, "d31": 0.82, "d22": -0.59}, "refractive_indices_for_light_polarised": {"across c": 1.767, "along c": 2.138}, "miller_ratio_pm_per_V": 0.061}, "measured": ["Measured: refractive index 1.685 (at 589 nm, in the basal plane, 298 K).", "Measured: refractive index 1.94 (trigonal, at 589 nm, along c).", "Measured: refractive index 1.94 (at 589 nm, along c, 298 K)."], "ground_state": {"method": "r²SCAN+rVV10", "program": "dft", "energy_above_hull_meV_per_atom": 507, "magnetic_order": "none"}, "notes_on_the_results": {"notes": ["The remaining notes are on the crystal's structure and ground state.", "In a separate calculation of its elastic constants at 0 K, a strain lowered the structure's energy, so it came out mechanically unstable. These values are for it undistorted."]}, "run_times": {"this_property": ["r²SCAN DFPT Raman tensors and χ⁽²⁾ with their ground state (3 atoms, 4×4×4 k-mesh, 7×7×7 k-mesh for the density and further k-points of its own for the field's response): 4 s on one H100 GPU."]}}